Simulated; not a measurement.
{"formula": "CoGa2O4", "space_group": "Imma", "property": "relaxed structure and ground state", "method": {"name": "revPBE+D3", "program": "dft", "in_general": "The crystal is relaxed with density functional theory in a plane-wave PAW code, using revPBE+D3, with spin. That is revPBE, a GGA functional, with the D3(BJ) correction for dispersion forces. DFT starts from a learned potential's guess (PET-MAD or PET-OMat) where that lies near the starting structure, and from the starting structure too where the guess goes far. A few collinear magnetic orders are tried wherever a moment survives, and the relaxation keeps the starting symmetry unless such an order lowers it. All this is at 0 K, for perfectly ordered crystals, without zero-point energy, spin–orbit coupling or a Hubbard U.", "caveats": ["The ground state's runs didn't search the filling of the open d or f shell, so a state of lower energy, perhaps with a gap, may have been missed.", "The real crystal is a cubic spinel with somewhat over half its Co on octahedral sites, mixed with Ga, and the rest on tetrahedral ones. This is an ordered model with all of it on octahedral sites, in Imma, whose a and b axes lie at 45° to the cube's."]}, "caution": "Some of these results are doubtful; see the notes after them.", "values": {"volume_Å3_per_atom": 10.42, "density_g_per_cm3": 5.97, "formation_energy_eV_per_atom": -1.458, "band_gap_eV": 0.09, "least_direct_gap_eV": 0.18, "magnetic_order": "antiferromagnetic", "net_spin_moment_μB_per_formula_unit": 0.0, "largest_atomic_spin_moment_μB": 2.46}, "structure": {"cell": {"a": 5.765, "b": 5.985, "c": 8.46}, "sites": [["Co", "4c", 0.25, 0.25, 0.25], ["Ga", "4a", 0, 0, 0], ["Ga", "4e", 0, 0.25, 0.6347], ["O", "8h", 0, 0.0052, 0.2354], ["O", "8i", 0.2363, 0.25, 1.0002]], "relaxed_in": "revPBE+D3", "starting_structure": "a calculated one from the Alexandria database", "before_relaxation": {"space_group": "Imma", "cell": {"a": 5.86, "b": 6.003, "c": 8.452}, "sites": [["Co", "4c", 0.25, 0.25, 0.25], ["Ga", "4a", 0, 0, 0], ["Ga", "4e", 0, 0.25, 0.6348], ["O", "8h", 0, 0.0065, 0.2361], ["O", "8i", 0.2352, 0.25, 0.9984]]}}, "notes_on_the_results": {"notes": ["Relaxed CoGa₂O₄: space group Imma, 14 atoms in the primitive cell, 10.42 Å³ per atom, 5.97 g/cm³", "Neighbours: Co has 6 O (4 at 2.06 and 2 at 2.11 Å) [CoO₆ octahedron, angles 85 to 95°]. Ga1 has 6 O (2 at 1.99 and 4 at 2.02 Å) [GaO₆ octahedron, angles 85 to 95°]. Ga2 has 4 O (2 at 1.88 and 2 at 1.90 Å) [GaO₄ tetrahedron]. O1 has 2 Ga at 1.88 and 1.99 Å and 2 Co at 2.06 Å. O2 has 3 Ga (1 at 1.90 and 2 at 2.02 Å) and 1 Co at 2.11 Å. The shortest Co–Co distance is 2.88 Å, Co–Ga 2.96 Å and Ga–Ga 2.99 Å.", "Formation energy: −1.458 eV per atom, from ferromagnetic hcp Co (space group P6_3/mmc), α-Ga (space group Cmce) and O₂ molecules.", "D3's coefficients for Co aren't steady in this crystal. As its lengths go from 85% to 102%, their change moves D3's energy by 17.3 meV per atom, by the program s-dftd3. In our tests of HSE06+D3, crystals in which it moved by over 8 meV per atom typically came out 2% larger in volume than in r²SCAN+rVV10, and others 3% smaller. So this cell and its energy may be false.", "Magnetism: antiferromagnetic, with no net moment. Spins are parallel out to 2.88 Å, and opposed in half of the Co–Co pairs at 5.18 Å and in none at 5.76 Å. The spins form alternating (011) layers, 4.9 Å apart. The moments within atomic spheres, whose radii are about 0.4 of each atom's shortest bond and so grow with it, are Co ±2.46, O1 ±0.11, O2 ±0.04 μB.", "This is the lowest state found from nine collinear starts. On the structure to which parallel spins first relaxed, rougher runs with fewer k-points give the states these energies in meV per Co, by the share of Co–Co pairs that are opposed: this order (none at 2.87 Å and half at 5.19 Å), −36; all at 2.87 Å and none at 5.19 Å, −15.0; all at 2.87 Å and half at 5.19 Å, −12.7; none at 2.87 Å and all at 5.19 Å, −12.4; parallel, 0. With each relaxed and with the full k-points, this state lies 14.2 meV per Co below parallel spins. The list leaves out further states, from −6.4 up.", "Parallel spins gain 26 meV per Co by a distortion that changes the crystal's symmetry, to which an opposed order led, and the comparison allows for that.", "This order strains the crystal by up to 0.3% and shifts atoms by up to 0.02 Å, which is averaged out in the structure above.", "The list is from before parallel spins gained 26 meV per Co, so its differences hold much of that gain, and aren't couplings of the spins.", "Band gap (revPBE+D3): 0.09 eV, indirect. The least direct gap is 0.18 eV. That is in the zone of the magnetic cell, which is twice as large as the crystal's primitive cell and folds its bands."], "on_the_method": {"caveats": ["D3's coefficients for Co aren't steady in this crystal. As its lengths go from 85% to 102%, their change moves D3's energy by 17.3 meV per atom, by the program s-dftd3. In our tests of HSE06+D3, crystals in which it moved by over 8 meV per atom typically came out 2% larger in volume than in r²SCAN+rVV10, and others 3% smaller. So this cell and its energy may be false.", "D3's coefficients change steeply with this crystal's size, which may have given it a false cell, energy, modulus or magnetic order."]}}, "run_times": {"this_calculation": ["The learned potential PET-OMat, first guess at the structure, which DFT may not use (14 atoms): 7 s on 4 vCPUs (AMD EPYC).", "revPBE+D3 single point, 7 runs: from 3 s (14 atoms, 5×5×5 k-mesh, light settings) to 42 s (28 atoms, 64 k-points, spin-polarised, light settings) on 4 vCPUs (AMD EPYC), summing to 2.0 min.", "revPBE+D3 single point, 12 runs (spin-polarised): from 6 s (28 atoms, 64 k-points, light settings) to 3.4 min (28 atoms, 288 k-points) on 16 vCPUs, summing to 8.2 min.", "revPBE+D3 relaxation, 6 runs: from 17 s (14 atoms, 300 k-points, 9 steps) to 9.8 min (28 atoms, 150 k-points, spin-polarised, 10 steps) on 16 vCPUs, summing to 25 min.", "revPBE+D3 single point with band energies, 2 runs (28 atoms, 288 k-points, spin-polarised): 79 s (bands at 32 k-points) and 96 s (bands at 238 k-points) on 16 vCPUs (AMD EPYC).", "s-dftd3, D3 dispersion energies at several volumes (14 atoms): 1 s on 4 vCPUs (AMD EPYC).", "Together these used 9.7 vCPU-hours."]}}